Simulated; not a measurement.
{"formula": "Ca3Pt3Ga", "space_group": "Cmcm", "property": "orbital make-up of the electronic states", "method": {"name": "r²SCAN, with Löwdin's projections of the states", "program": "our DFT code", "known_error": "In our tests on 61 crystals, our DFT code and VASP agreed within 0.05 eV on a centre and 1 point on a share nine times in ten, but another choice of orbitals often changes a share by 10 to 60% of itself, and typically moves a centre by 0.1 eV, or by 0.3 for an early metal's d and 0.7 for a metal's p."}, "notes": ["Our DFT code projects the states on free atoms' orbitals, made orthogonal by Löwdin's method, and our own script averages over energy, so counts and shares are approximate.", "A shell's centre is the mean energy of the middle 80% of its filled states, over all its element's atoms, and its marks are the means around their 10% and 90% points. Its count includes its share of the bonds, so a formally empty shell has one too.", "Energies are from the Fermi level, and states are counted down to −12 eV, or −17 for Ga 4s and Ga 4p. A shell may have gaps between its marks, so its centre is a mean and needn't be a level. Weight in a distant band can pull a mark far out, and the centre too.", "Densities of states are of both spins, and are converged to about 5%, except beside narrow peaks and in dips. Those at the Fermi level are averaged over about 0.1 eV, so beside a steep edge they take in its tail.", "The rest of the states lies in shells that aren't named, such as most elements' outer s, or in no orbital, as between the atoms. Most metals' empty p shells aren't projected on, so their neighbours' counts and shares take in part of that weight.", "The empty d shell of Ca is projected on for the shares, and not for the counts.", "The d shell of Ca is wide enough to take in part of the neighbours' states, so its weight at the Fermi level can be too high.", "These states are calculated without spin–orbit coupling, which would split Pt 5d."], "structure": {"cell": {"a": 4.176, "b": 10.521, "c": 13.945}, "sites": [["Ca", "4c", 0, 0.005, 0.25], ["Ca", "8f", 0, 0.2875, 0.1061], ["Pt", "4c", 0, 0.7085, 0.25], ["Pt", "8f", 0, 0.4222, 0.5855], ["Ga", "4a", 0, 0, 0]], "relaxed_in": "r²SCAN", "starting_structure": "a calculated one from the Alexandria database"}, "values": {"filled_shells": {"Pt 5d": {"electrons_per_atom": 9.3, "centre_eV": -3.35, "lower_mark_eV": -4.7, "upper_mark_eV": -1.9}, "Ga 4s": {"electrons_per_atom": 1.5, "centre_eV": -6.67, "lower_mark_eV": -8.6, "upper_mark_eV": -1.2}, "Ga 4p": {"electrons_per_atom": 2.4, "centre_eV": -3.36, "lower_mark_eV": -5.7, "upper_mark_eV": -0.5}}, "states_at_the_fermi_level_per_eV_per_atom": 0.39, "mean_states_per_eV_per_atom_in_ranges_from_the_fermi_level": {"−1.5 to 0 eV": 0.37, "−0.3 to 0 eV": 0.35, "0 to 0.3 eV": 0.5, "0 to 1.5 eV": 0.56}, "shares_at_the_fermi_level_percent": {"Ca 3d": 27, "Pt 5d": 22, "Ga 4p": 19, "Ga 4s": 3, "the rest": 29}, "states_at_the_fermi_level_per_eV_per_atom_of_its_element": {"Ca 3d": 0.25, "Pt 5d": 0.2, "Ga 4s": 0.086, "Ga 4p": 0.53}}, "ground_state": {"method": "r²SCAN", "program": "our DFT code", "energy_above_hull_meV_per_atom": 33, "magnetic_order": "none"}, "notes_on_the_results": {"notes": ["Within 1.5 eV of the Fermi level the density of states, per eV and atom and averaged over about 0.1 eV, is highest (0.83) at the upper end of that range. Within 1.5 eV of the Fermi level it is lowest (0.27) at the lower end of that range."]}, "run_times": {"this_property": ["Our DFT code, r²SCAN single point with density of states, 2 runs (14 atoms, 243 k-points, 1,445-point k-mesh for the density of states): 51 to 57 s each on 16 vCPUs (AMD EPYC).", "Of these, the runs added for the analysis of the shells (methods run: r²SCAN) used 14 vCPU-minutes.", "Of these, the runs added for the analysis of the Fermi level (methods run: r²SCAN) used 15 vCPU-minutes.", "A calculation may also rest on runs that weren't added for it."]}}